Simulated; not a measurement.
{"material": "amorphous W₇₄B₂₆", "nominal_atomic_percent": {"B": 26.0, "W": 74.0}, "how_its_cells_were_made": "The learned potential PET-MAD-S 1.6 cooled 6 melts of about 100 atoms (starting temperature 4500 K) at 120 K/ps, with its pressure corrected to DFT's, to 45% of their starting temperature, and then to 300 K in a few ps. VASP, in r²SCAN at one k-point, without spin, then relaxed each glass's atoms and volume at 0 K. So fast a quench leaves more disorder than a real glass has, and the composition may really crystallise or unmix.", "cell": "Number 5 of 6. One cell's values scatter about the glass's.", "atoms_in_the_cell": {"B": 26, "W": 74}, "structure": {"method": "A learned potential's quench, relaxed in r²SCAN by VASP.", "cubic_cell_side_angstrom": 11.103, "positions_angstrom": {"B": [[1.85, 4.78, 9.96], [9.82, 8.13, 9.77], [4.02, 3.13, 5.94], [1.26, 10.6, 10.53], [8.69, 4.79, 9.67], [1.01, 5.07, 8.49], [5.34, 5.83, 1.19], [2.29, 9.71, 0.61], [0.65, 1.01, 3.45], [6.83, 2.58, 0.64], [1.4, 2.59, 3.45], [10.57, 9.11, 2.78], [5.7, 6.81, 10.83], [10.84, 4.61, 1.4], [10.32, 1.88, 8.95], [4.92, 10.56, 10.36], [4.92, 1.37, 5.81], [4.54, 9.39, 7.4], [1.34, 8.4, 5.87], [6.54, 8.55, 4.54], [5.13, 7.6, 5.04], [7.18, 1.62, 8.2], [3.62, 1.43, 2.11], [5.48, 3.2, 4.94], [4.67, 3.78, 9.28], [2.73, 5.45, 4.56]], "W": [[6.92, 10.41, 3.16], [7.25, 1.3, 5.6], [2.92, 7.65, 4.41], [6.17, 4.45, 2.87], [8.8, 3.27, 7.65], [11.03, 7.47, 4.24], [6.55, 4.56, 10.51], [5.24, 5.97, 8.53], [3.24, 1.65, 7.41], [7.57, 3.93, 5.21], [1.9, 3.43, 1.22], [5.69, 0.06, 7.55], [7.87, 2.22, 3.0], [1.85, 3.55, 5.51], [2.28, 6.89, 9.22], [7.26, 10.81, 9.81], [5.35, 1.43, 3.54], [4.81, 5.37, 5.41], [9.02, 0.53, 7.52], [0.69, 1.07, 5.82], [8.62, 0.62, 1.03], [0.33, 1.56, 10.89], [10.22, 6.21, 8.52], [9.4, 7.58, 6.22], [3.12, 0.66, 0.09], [1.23, 6.13, 6.39], [7.22, 6.44, 4.67], [10.11, 2.66, 4.77], [9.69, 0.03, 3.82], [3.1, 4.53, 7.75], [8.65, 3.89, 0.92], [7.64, 5.62, 7.42], [9.98, 5.1, 5.75], [2.57, 10.17, 6.56], [1.34, 6.0, 0.63], [4.89, 9.95, 5.06], [4.61, 3.17, 0.96], [5.82, 3.33, 7.35], [8.44, 2.16, 10.03], [1.59, 8.08, 2.19], [3.82, 5.31, 10.72], [1.04, 0.47, 8.46], [6.42, 9.1, 0.75], [7.69, 7.01, 9.8], [6.38, 7.96, 6.86], [0.7, 8.4, 10.77], [10.62, 2.42, 2.12], [3.53, 7.58, 6.98], [1.29, 9.99, 4.09], [5.38, 7.74, 2.8], [3.54, 3.48, 3.53], [9.82, 6.37, 0.26], [3.46, 5.8, 2.36], [0.85, 5.12, 3.38], [9.23, 4.97, 3.15], [8.4, 9.02, 8.25], [0.28, 10.71, 1.53], [2.92, 0.97, 4.47], [3.73, 10.21, 2.39], [0.58, 8.48, 8.07], [8.56, 8.25, 3.28], [10.12, 10.56, 9.8], [9.17, 9.03, 0.79], [0.47, 3.14, 7.6], [3.03, 9.68, 9.27], [5.46, 8.64, 9.3], [5.8, 0.62, 1.05], [7.46, 6.55, 1.53], [10.65, 9.91, 6.19], [5.48, 1.81, 9.73], [7.96, 9.87, 5.66], [10.85, 4.03, 10.16], [3.68, 7.95, 0.37], [2.66, 2.73, 9.75]]}}, "density": {"method": "The volume that VASP's r²SCAN gave after the learned potential's quench.", "known_error": "Against 31 measured amorphous metals it was 3% high on average, and its root-mean-square error in a change was 9%.", "g_per_cm3": 16.8}, "resistivity": {"method": "Calculated by the Kubo–Greenwood formula, in r²SCAN without spin, by our plane-wave PAW DFT code, at 500 eV on a shifted 3×3×3 mesh. The formula's delta function is broadened to a half-width of 0.1 eV at 1/e of its height. The conductivity is averaged over the axes. The structure is VASP's relaxed one, with no thermal motion, so the temperature enters only by the Fermi function. Spin–orbit coupling, localisation beyond the cell, and a real sample's impurities, voids and surfaces are left out.", "known_error": "It narrowly missed our bar on 93 measured amorphous metals with under 40% of Mn, Fe and Co. It was about 10% low on average, and the root-mean-square error of the logarithm was 26% (32% among films), against 53% for one constant. By a split made afterwards, the 71 that are based on transition metals give 21% against 28%, with 83% of clearly different pairs in the right order, where our bar is 85%. All ten that measure over 300 µΩ cm came out at 0.4 to 0.7 of that. Only one of the 93 held nitrogen, and none was a boride or phosphide of an early transition metal.", "cautions": ["Some of these results are doubtful; see the notes after them."], "at_300_k_microohm_cm": 170.0, "at_other_broadenings_microohm_cm": {"0.05 eV": 203.0, "0.2 eV": 154.0, "0.4 eV": 147.0}, "notes_on_the_results": {"cautions": ["In this cell, the program found no broadening at which the conductivity is level at 300 K.", "Among the checked alloys that were calculated at 100 to 200 µΩ cm, one constant did as well as this method (22%), so a small difference from another such alloy may not be real."]}}, "density_of_states": {"method": "Our sums over the same levels, in r²SCAN without spin, by our plane-wave PAW DFT code, each broadened by exp(−x²/s²) with s = 0.15 eV, and counting both spins.", "known_error": "It wasn't checked against measurements. A measured Sommerfeld coefficient is larger than the bare one, by the electrons' coupling to vibrations and spins.", "at_the_fermi_level_per_ev_and_atom": 0.48}, "run_times": ["r²SCAN ground state and Kubo–Greenwood sums in our DFT code (100 atoms): 167 s on 16 vCPUs (AMD EPYC)."]}